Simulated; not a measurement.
{"formula": "IrGeP", "space_group": "Pmn2_1", "property": "spontaneous polarisation and its reversal", "method": {"name": "r²SCAN, with a search for a non-polar structure from which the Berry phase could be followed, at 0 K", "program": "The DFT code, with our own scripts for that search", "known_error": "In our tests on eight crystals a second program repeated the reference's energy within about 4 meV per atom, but those references all had sound paths to their crystals, and lay less than 200 meV per atom above them."}, "notes": ["The reference was relaxed with its symmetry held, and is given with its own axes, origin and order of sites.", "The search went on to far references, which take a large shear, or a shift of over 1.2 Å for some atom or 0.56 Å as a root mean square.", "Of three far references that were found, DFT was given only the one that a learned potential, PET-OMat, chose after relaxing each itself. No value here is the potential's.", "References were sought only in the crystal's primitive cell. An antipolar order that needs a larger cell wasn't tried, and could lie far lower, even below the crystal.", "The values leave out spin–orbit coupling."], "caution": "Some of these results are doubtful; see the notes after them.", "structure": {"cell": {"a": 2.904, "b": 5.388, "c": 6.101}, "sites": [["Ir", "2a", 0, 0.2265, 0], ["Ge", "2a", 0, 0.4099, 0.3724], ["P", "2a", 0, 0.0816, 0.6323]], "relaxed_in": "r²SCAN", "starting_structure": "a calculated one from the Alexandria database"}, "values": {"spontaneous_polarisation_μC_per_cm2": null, "switching_barrier_upper_bound_meV_per_atom": null, "polar_well_depth_upper_bound_meV_per_atom": null, "ideal_switching_field_upper_bound_MV_per_cm": null, "reference_energy_above_the_crystal_meV_per_atom": 643, "reference_structure": {"space_group": "Pmma", "cell": {"a": 6.808, "b": 2.873, "c": 4.93}, "sites": [["Ir", "2e", 0.25, 0, 0.2259], ["Ge", "2f", 0.25, 0.5, 0.6401], ["P", "2b", 0, 0.5, 0]]}}, "ground_state": {"method": "r²SCAN", "program": "dft", "energy_above_hull_meV_per_atom": 10, "magnetic_order": "none"}, "notes_on_the_results": {"notes": ["No polarisation or barrier is given. The reference is a non-polar structure halfway to the reversed crystal, but it has no gap, or one under 0.15 eV, in r²SCAN (whose gaps are usually too narrow). Each atom is taken straight to a nearby place of its kind in the reversed copy, so routes on which a group turns far, and most on which layers slide, aren't tried.", "The reference lies so high that it says little of how firmly the crystal is polar, and no depth is given for the polar well.", "A far one, in space group C222_1, lies 755 meV per atom above the crystal. It gives no polarisation, since it has no gap, or one under 0.15 eV, in r²SCAN (whose gaps are usually too narrow).", "The remaining notes are on the crystal's structure and ground state.", "In r²SCAN, a gap as narrow as this crystal's is often half the real one, or less."]}, "run_times": {"this_property": ["r²SCAN relaxation, 3 runs (6 atoms): from 11 s (384 k-points, 5 steps) to 15 s (192 k-points, 14 steps) on 4 vCPUs (AMD EPYC), summing to 40 s.", "r²SCAN relaxation (6 atoms, 396 k-points, 8 steps): 8 s on 16 vCPUs (AMD EPYC).", "r²SCAN single point, 2 runs (6 atoms): 22 s (840 k-points) and 33 s (960 k-points) on 4 vCPUs (Intel Xeon).", "The learned potential PET-OMat, screening of polarisation-switching paths (6 atoms, 3 paths): 11 s on 4 vCPUs (AMD EPYC).", "Together these used 9.2 vCPU-minutes."]}}